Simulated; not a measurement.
{"formula": "AgMnBrCl6", "space_group": "C2", "property": "orbital make-up of the electronic states", "method": {"name": "r²SCAN+U+rVV10 (U = 1.7 eV on Mn), with Löwdin's projections of the states", "program": "our DFT code", "known_error": "In our tests on eleven compounds of Cr to Ni, VASP's U, which acts on other orbitals than our DFT code's, gave the d states 1 to 9 points more of the valence edge, in one made the lowest empty state another band's, and moved the d states' centre up by up to 0.4 eV and the anion's p down by up to 0.6 in the five where those were compared, while another choice of orbitals often changes a share by 10 to 60% of itself."}, "notes": ["Our DFT code projects the states on free atoms' orbitals, made orthogonal by Löwdin's method, and our own script averages over energy, so counts and shares are approximate.", "A shell's centre is the mean energy of the middle 80% of its filled states, over all its element's atoms, and its marks are the means around their 10% and 90% points. Its count includes its share of the bonds, so a formally empty shell has one too.", "Energies are from the valence-band top, and states are counted down to −12 eV, or −17 for Br 4p and Cl 3p. A shell may have gaps between its marks, so its centre is a mean and needn't be a level. Weight in a distant band can pull a mark far out, and the centre too.", "The U lowers the filled states of the shell that it acts on and raises the empty ones, so these figures depend on its size.", "The shares of the highest filled and the lowest empty state are means over any states that are degenerate with them. Those within 0.3 eV can differ, since a flatter band nearby can outweigh that state.", "The rest of the states lies in shells that aren't named, such as most elements' outer s, or in no orbital, as between the atoms. Most metals' empty p shells aren't projected on, so their neighbours' counts and shares take in part of that weight.", "These states are calculated without spin–orbit coupling, which would split Br 4p.", "The remaining notes are on the crystal's structure and ground state.", "r²SCAN+U+rVV10 can choose the wrong magnetic order, or give one to a crystal that really has none."], "caution": "The crystal's structure or ground state is in some doubt; see the notes after the results.", "values": {"filled_shells": {"Ag 4d": {"electrons_per_atom": 9.5, "centre_eV": -3.44, "lower_mark_eV": -4.9, "upper_mark_eV": -1.4}, "Mn 3d": {"electrons_per_atom": 5.1, "centre_eV": -3.96, "lower_mark_eV": -5.0, "upper_mark_eV": -1.6}, "Br 4p": {"electrons_per_atom": 4.9, "centre_eV": -1.86, "lower_mark_eV": -5.6, "upper_mark_eV": -0.4}, "Cl 3p": {"electrons_per_atom": 5.4, "centre_eV": -2.54, "lower_mark_eV": -4.8, "upper_mark_eV": -0.8}}, "shares_within_0.3_eV_of_the_valence_band_top_percent": {"Cl 3p": 61, "Br 4p": 17, "Ag 4d": 11, "Mn 3d": 9, "the rest": 1}, "shares_within_0.3_eV_of_the_conduction_band_bottom_percent": {"Cl 3p": 59, "Mn 3d": 19, "Ag 4d": 16, "Br 4p": 4, "the rest": 2}, "shares_of_the_highest_filled_state_percent": {"Cl 3p": 55, "Br 4p": 28, "Mn 3d": 14, "Ag 4d": 2, "the rest": 1}, "shares_of_the_lowest_empty_state_percent": {"Cl 3p": 58, "Mn 3d": 19, "Ag 4d": 15, "Br 4p": 5, "the rest": 3}}, "structure": {"cell": {"a": 6.578, "b": 10.619, "c": 7.425, "beta": 90.67}, "sites": [["Ag", "2a", 0, 0, 0], ["Mn", "2a", 0, 0.3269, 0], ["Br", "2b", 0, 0.4907, 0.5], ["Cl", "4c", 0.1283, 0.1652, 0.7999], ["Cl", "4c", 0.1307, 0.4983, 0.8013], ["Cl", "4c", 0.198, 0.8328, 0.8425]], "relaxed_in": "r²SCAN+U+rVV10 (U = 1.7 eV on Mn)", "starting_structure": "a calculated one from the Alexandria database"}, "ground_state": {"method": "r²SCAN+U+rVV10", "program": "our DFT code", "energy_above_hull_meV_per_atom": 61, "magnetic_order": "antiferromagnetic"}, "notes_on_the_results": {"notes": ["The remaining notes are on the crystal's structure and ground state.", "The electrons with a U may settle in several states, and this is the lowest that a search found in this cell.", "The crystal has moments on Ag, which has no U, and in our tests on such compounds so narrow a gap in r²SCAN+U+rVV10 was typically a seventh of HSE06's."]}, "run_times": {"this_property": ["Our DFT code, r²SCAN+U+rVV10 single point with density of states (18 atoms, 80 k-points, 441-point k-mesh for the density of states, spin-polarised): 2.7 min on 16 vCPUs (Intel Xeon)."]}}